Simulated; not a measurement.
{"formula": "Pd2Bi", "space_group": "I4/mmm", "property": "orbital make-up of the electronic states", "method": {"name": "r²SCAN, with Löwdin's projections of the states", "program": "our DFT code", "known_error": "In our tests on 61 crystals, our DFT code and VASP agreed within 0.05 eV on a centre and 1 point on a share nine times in ten, but another choice of orbitals often changes a share by 10 to 60% of itself, and typically moves a centre by 0.1 eV, or by 0.3 for an early metal's d and 0.7 for a metal's p."}, "notes": ["Our DFT code projects the states on free atoms' orbitals, made orthogonal by Löwdin's method, and our own script averages over energy, so counts and shares are approximate.", "A shell's centre is the mean energy of the middle 80% of its filled states, over all its element's atoms, and its marks are the means around their 10% and 90% points. Its count includes its share of the bonds, so a formally empty shell has one too.", "Energies are from the Fermi level, and states are counted down to −12 eV, or −17 for Bi 6s and Bi 6p. A shell may have gaps between its marks, so its centre is a mean and needn't be a level. Weight in a distant band can pull a mark far out, and the centre too.", "Densities of states are of both spins, and are converged to about 5%, except beside narrow peaks and in dips. Those at the Fermi level are averaged over about 0.1 eV, so beside a steep edge they take in its tail.", "The rest of the states lies in shells that aren't named, such as most elements' outer s, or in no orbital, as between the atoms. Most metals' empty p shells aren't projected on, so their neighbours' counts and shares take in part of that weight.", "These states are calculated without spin–orbit coupling, which would split Bi 6p."], "caution": "The crystal's structure or ground state is in some doubt; see the notes after the results.", "structure": {"cell": {"a": 3.615, "c": 8.535}, "sites": [["Pd", "4e", 0, 0, 0.33], ["Bi", "2a", 0, 0, 0]], "relaxed_in": "r²SCAN", "starting_structure": "a calculated one from the Alexandria database"}, "values": {"filled_shells": {"Pd 4d": {"electrons_per_atom": 9.4, "centre_eV": -2.62, "lower_mark_eV": -4.4, "upper_mark_eV": -1.2}, "Bi 6s": {"electrons_per_atom": 1.8, "centre_eV": -11.07, "lower_mark_eV": -12.5, "upper_mark_eV": -3.2}, "Bi 6p": {"electrons_per_atom": 3.0, "centre_eV": -3.9, "lower_mark_eV": -5.8, "upper_mark_eV": -0.8}}, "states_at_the_fermi_level_per_eV_per_atom": 0.39, "mean_states_per_eV_per_atom_in_ranges_from_the_fermi_level": {"−1.5 to 0 eV": 1.0, "−0.3 to 0 eV": 0.39, "0 to 0.3 eV": 0.39, "0 to 1.5 eV": 0.35}, "shares_at_the_fermi_level_percent": {"Pd 4d": 43, "Bi 6p": 35, "Bi 6s": 7, "the rest": 15}, "states_at_the_fermi_level_per_eV_per_atom_of_its_element": {"Pd 4d": 0.25, "Bi 6s": 0.086, "Bi 6p": 0.41}}, "ground_state": {"method": "r²SCAN", "program": "our DFT code", "energy_above_hull_meV_per_atom": 31, "magnetic_order": "none"}, "notes_on_the_results": {"notes": ["Within 1.5 eV of the Fermi level the density of states, per eV and atom and averaged over about 0.1 eV, is highest (2.93) at −1.30 eV. It stays above half of that from −2.43 to −1.12 eV, which reaches beyond those 1.5 eV. Within 1.5 eV of the Fermi level it is lowest (0.32) at +0.65 eV.", "The remaining notes are on the crystal's structure and ground state.", "Only estimates put some other structures of this formula higher, so one may still be lower. They rest partly on a stored DFT result in our DFT code's r²SCAN+rVV10, shifted by a fit to the scale of our DFT code's r²SCAN, and partly on a structure that a learned potential relaxed, and DFT didn't."]}, "run_times": {"this_property": ["Our DFT code, r²SCAN single point with density of states (3 atoms, 11×11×11 k-mesh, 20×20×20 k-mesh for the density of states): 26 s on 4 vCPUs (AMD EPYC)."]}}